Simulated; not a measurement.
{"formula": "WMoSeS3", "space_group": "P-6m2", "property": "orbital make-up of the electronic states", "method": {"name": "r²SCAN+rVV10, with Löwdin's projections of the states", "program": "our DFT code", "known_error": "In our tests on 61 crystals, our DFT code and VASP agreed within 0.05 eV on a centre and 1 point on a share nine times in ten, but another choice of orbitals often changes a share by 10 to 60% of itself, and typically moves a centre by 0.1 eV, or by 0.3 for an early metal's d and 0.7 for a metal's p."}, "notes": ["Our DFT code projects the states on free atoms' orbitals, made orthogonal by Löwdin's method, and our own script averages over energy, so counts and shares are approximate.", "A shell's centre is the mean energy of the middle 80% of its filled states, over all its element's atoms, and its marks are the means around their 10% and 90% points. Its count includes its share of the bonds, so a formally empty shell has one too.", "Energies are from the valence-band top, and states are counted down to −17 eV. A shell may have gaps between its marks, so its centre is a mean and needn't be a level. Weight in a distant band can pull a mark far out, and the centre too.", "The shares of the highest filled and the lowest empty state are means over any states that are degenerate with them. Those within 0.3 eV can differ, since a flatter band nearby can outweigh that state.", "The rest of the states lies in shells that aren't named, such as most elements' outer s, or in no orbital, as between the atoms. Most metals' empty p shells aren't projected on, so their neighbours' counts and shares take in part of that weight.", "These states are calculated without spin–orbit coupling, which would split Se 4p and W 5d."], "caution": "The crystal's structure or ground state is in some doubt; see the notes after the results.", "values": {"filled_shells": {"W 5d": {"electrons_per_atom": 4.9, "centre_eV": null, "lower_mark_eV": null, "upper_mark_eV": -1.3}, "Mo 4d": {"electrons_per_atom": 5.2, "centre_eV": -3.35, "lower_mark_eV": null, "upper_mark_eV": -1.0}, "Se 4p": {"electrons_per_atom": 4.2, "centre_eV": -3.41, "lower_mark_eV": -5.8, "upper_mark_eV": -1.1}, "S 3p": {"electrons_per_atom": 4.3, "centre_eV": -4.17, "lower_mark_eV": -6.6, "upper_mark_eV": -2.0}}, "shares_within_0.3_eV_of_the_valence_band_top_percent": {"Mo 4d": 40, "W 5d": 26, "S 3p": 17, "Se 4p": 11, "the rest": 5}, "shares_within_0.3_eV_of_the_conduction_band_bottom_percent": {"Mo 4d": 74, "S 3p": 17, "W 5d": 2, "Se 4p": 1, "the rest": 6}, "shares_of_the_highest_filled_state_percent": {"W 5d": 36, "S 3p": 26, "Mo 4d": 25, "Se 4p": 6, "the rest": 7}, "shares_of_the_lowest_empty_state_percent": {"Mo 4d": 81, "S 3p": 12, "the rest": 7}}, "structure": {"cell": {"a": 3.201, "c": 25.282}, "sites": [["W", "2g", 0, 0, 0.2455], ["Mo", "1c", "1/3", "2/3", 0], ["Mo", "1d", "1/3", "2/3", 0.5], ["Se", "2g", 0, 0, 0.433], ["S", "2g", 0, 0, 0.0612], ["S", "2h", "1/3", "2/3", 0.1841], ["S", "2h", "1/3", "2/3", 0.3069]], "relaxed_in": "r²SCAN+rVV10", "starting_structure": "a calculated one from the Alexandria database"}, "ground_state": {"method": "r²SCAN+rVV10", "program": "our DFT code", "energy_above_hull_meV_per_atom": 10, "magnetic_order": "none"}, "notes_on_the_results": {"notes": ["Part of W 5d lies far down, among the s bands, which pull its lower mark down to −9.6 eV, and can pull its centre too, which comes out at −3.94 eV, so neither is given as a value.", "Part of Mo 4d lies far down, among the s bands, which pull its lower mark down to −8.4 eV, so that isn't given as a value.", "The remaining notes are on the crystal's structure and ground state.", "The crystal's relaxation began in space group P3m1 with 12 atoms in the primitive cell, and ended within 0.03 Å of the higher symmetry of space group P-6m2.", "At its size, the gap in r²SCAN+rVV10 is typically 20 to 40% too narrow, by our tests, and can be under half the real one."]}, "run_times": {"this_property": ["Our DFT code, r²SCAN+rVV10 single point with density of states (12 atoms, 363 k-points, 1,200-point k-mesh for the density of states): 26 s on 16 vCPUs (AMD EPYC)."]}}